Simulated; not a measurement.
{"formula": "Ba3Te2S", "space_group": "Immm", "property": "Bader charges", "method": {"name": "r²SCAN+rVV10, with Bader's analysis of the density", "program": "our DFT code", "known_error": "In our tests on over 100 crystals, our DFT code's and VASP's mean charges of an element differed by 0.01 e in the median, and by about 0.3 e at most, in perchlorates, where our DFT code's match a calculation with all the electrons."}, "notes": ["A Bader charge is not an oxidation state: in a salt it's usually smaller, and in an alloy it also counts how the atoms share the space.", "Our own script averages the atoms' charges, and gives any maximum of the density on a bond between two like atoms of a non-metal or metalloid to those atoms.", "The values leave out spin–orbit coupling.", "The remaining notes are on the crystal's structure and ground state.", "The gap in r²SCAN+rVV10 is typically 20 to 30% too narrow, by our tests.", "With spin–orbit coupling a gap in r²SCAN+rVV10 is usually too narrow, so it needn't be nearer the real one than the gap without."], "caution": "The crystal's structure or ground state is in some doubt; see the notes after the results.", "structure": {"cell": {"a": 4.781, "b": 6.851, "c": 14.483}, "sites": [["Ba", "2a", 0, 0, 0], ["Ba", "4i", 0, 0, 0.3485], ["Te", "4j", 0.5, 0, 0.1707], ["S", "2d", 0.5, 0, 0.5]], "relaxed_in": "r²SCAN+rVV10", "starting_structure": "a calculated one from the Alexandria database"}, "values": {"mean_charges_e": {"Ba": 1.43, "Te": -1.4, "S": -1.49}, "mean_basin_volumes_Å3": {"Ba": 29.3, "Te": 54.0, "S": 41.5}}, "ground_state": {"method": "r²SCAN+rVV10", "program": "our DFT code", "energy_above_hull_meV_per_atom": 40, "magnetic_order": "none"}, "notes_on_the_results": {"notes": ["The remaining notes are on the crystal's structure and ground state.", "Another structure of this formula, one from OQMD in space group P-3m1, lies 12 meV per atom below the crystal."]}, "run_times": {"this_property": ["Our DFT code, r²SCAN+rVV10 single point with Bader charges (6 atoms, 160 k-points): 20 s on 4 vCPUs (AMD EPYC)."]}}